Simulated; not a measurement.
{"material": "amorphous SiO₂/largely crystalline HfO₂ with an oxide layer of 50% Ra and 50% Zr, at 10.9×10¹⁴ cations/cm²", "family": "thinner and thicker dipole layers between amorphous silica and largely crystalline hafnia", "design": {"dopant": "Ra", "codopant": "Zr", "share": 50, "cations": 12}, "added_cations_1e14_per_cm2": {"Ra": 5.44, "Zr": 5.44}, "method": "Learned potentials made this structure. NEP89 quenched the two films, and PET-MAD relaxed them, and then, with every mass set to 25 u, melted the middle of the stack at 5000 K, held it at 3200 K for 4.5 ps, cooled it to 1400 K in 9 ps and then to 100 K, and relaxed it. r²SCAN at 500 eV (PAW, Γ point, dipole correction) then relaxed it for up to 12 steps, towards 0.12 eV/Å. Atoms tagged 0 stayed where the potentials put them, and those tagged 2 moved as one body. The undoped stacks' and crystalline oxides' values were calculated beforehand in the DFT code, with the same PAW files. A threshold shift is the vacuum step of a blank, which is the same stack with a layer of HfO₂, less this stack's. The blank's layer has as many cations as this one. What HSE06 adds to the blank is taken from a blank with eight. No cell was tested for whether bonds still join the silica to the hafnia.", "check_against_measurements": "At this dose the method failed its check. With La, Al and Y, mean shifts from the blank were 0.37 V off, where predicting no shift gives 0.29, though the three came out in the measured order. From the stack with no layer, which wasn't the check's zero, they were 0.20 V off. The measured values were interpolated or scaled from other doses, and the other elements and quantities are unchecked at this one. No measured shift was compared for Ra. No measured shift was compared for Zr.", "limits": "There is no silicon channel, gate metal or fixed charge, and the layer was put at the interface by hand. The potentials have no explicit long-range electrostatics. PET-MAD's energies favour large dipoles more than r²SCAN's do, so it probably exaggerates differences between layers. The slab's free faces can set its gap. The melt's height is fixed by an assumed volume for each oxide, which the added thickness mostly repeats.", "note": "This is one small glass. Its step scatters from glass to glass by 0.6 to 1.2 V, depending on the layer, so only the mean of many is a prediction. A state's shares are as the DFT code divides it among the atoms, and another division would give other shares.", "zero_of_the_shifts": "The blank only adds HfO₂ to HfO₂, which should shift nothing, yet its vacuum step lies 0.41 ± 0.05 V from that of the stack with no layer, for an unknown cause. So the zero of these shifts is unsure by about that much, and those from the blank were mostly more negative than the measured ones.", "threshold_shift_of_all_cells_V": {"mean": -0.946, "standard_error": 0.072, "cells": 127, "mean_from_the_stack_with_no_layer": -0.534}, "r2SCAN": {"vacuum_step_hafnia_less_silica_eV": 0.738, "slab_gap_eV": 3.822, "highest_filled_state_shares": {"Si": 0.0, "O": 0.95, "Hf": 0.05, "Ra": 0.0, "Zr": 0.0}, "lowest_empty_state_shares": {"Si": 0.05, "O": 0.45, "Hf": 0.01, "Ra": 0.05, "Zr": 0.44}, "threshold_shift_V": -1.477, "largest_force_left_eV_per_angstrom": 0.1, "dopants": {"Ra": {"effective_coordination_number": 7.04, "oxygen_bond_angstrom": 2.854, "share_of_its_oxygens_on_Si": 0.3, "share_of_its_oxygens_on_Hf": 0.57}, "Zr": {"effective_coordination_number": 4.69, "oxygen_bond_angstrom": 2.038, "share_of_its_oxygens_on_Si": 0.39, "share_of_its_oxygens_on_Hf": 0.3}}, "Si_O_Si_bridges": 42, "oxygens_on_one_Si": 12, "O_O_bonds": 0}, "structure_from_the_learned_potentials": {"cell_angstrom": [10.5, 10.5, 32.0], "elements": "Si O O Si Si Si Si O O Si Si O Si O O O O O O Si O O Si O O O O Si O Si O Si O O O O O O Si O O O Si O Si O Si Si O Si O Si Si O O Si O O O O O O O Si O Si O O O O O O O O O O Hf O O O O O O Hf Hf O Hf Hf Hf Hf O Hf O O Hf Hf Hf O O O O O O Hf Hf O O O O O O O Hf O O Hf O O O O O Hf O Hf O O O O O O O Hf O Hf O Hf Hf O O O Hf O Hf Hf O Ra O Zr O O Ra O O O O O Ra Ra Zr Zr O Ra O Ra Zr Zr O O O O O O O Zr", "tags": "111001111100101010001101100110101000101010111000011100101001101101110101111211211211111112111211211121221121112122111221211122121221121121112211111111111111111111111111111111", "positions_angstrom": [[2.898, 6.814, 16.62], [4.417, 4.904, 10.358], [5.228, 9.697, 14.245], [3.596, 3.694, 6.529], [5.059, 10.08, 8.349], [8.318, 5.94, 13.318], [4.119, 5.544, 14.286], [9.796, 6.602, 13.378], [3.043, 8.387, 16.091], [2.328, 8.145, 11.784], [6.963, 6.134, 8.116], [6.933, 4.547, 8.407], [10.133, 9.257, 10.793], [4.485, 0.013, 5.138], [7.439, 6.669, 12.132], [4.47, 0.942, 7.653], [10.048, 9.813, 12.322], [0.477, 1.61, 7.796], [4.698, 9.013, 7.201], [1.615, 8.083, 6.988], [9.644, 5.379, 17.531], [10.231, 5.772, 9.286], [4.222, 6.594, 6.482], [3.488, 9.302, 12.133], [7.876, 3.634, 10.668], [10.227, 4.294, 7.138], [6.672, 10.283, 8.515], [4.862, 9.67, 11.269], [2.375, 1.178, 12.43], [5.058, 1.201, 6.136], [8.497, 4.325, 13.08], [3.952, 9.093, 5.737], [10.096, 10.425, 9.667], [4.401, 7.62, 5.201], [2.312, 8.982, 5.779], [0.42, 6.954, 6.915], [4.456, 2.485, 13.308], [8.428, 6.353, 7.414], [4.359, 3.451, 9.618], [5.656, 6.439, 7.224], [1.108, 8.504, 10.762], [4.059, 3.789, 8.076], [3.834, 1.777, 12.019], [3.446, 2.578, 10.642], [7.181, 3.238, 9.285], [4.502, 2.638, 5.685], [7.608, 0.792, 7.616], [0.862, 3.185, 7.613], [8.03, 2.126, 8.488], [7.342, 7.7, 10.866], [1.776, 5.371, 11.004], [0.643, 4.71, 10.12], [9.959, 5.845, 7.654], [2.048, 3.235, 6.513], [8.81, 8.332, 10.601], [10.395, 0.1, 8.05], [6.853, 7.006, 9.501], [1.39, 3.783, 9.04], [3.802, 5.15, 5.88], [4.406, 9.596, 9.722], [5.044, 0.704, 11.676], [8.996, 0.065, 7.187], [10.365, 3.84, 11.235], [3.33, 5.545, 11.353], [0.916, 9.347, 7.789], [8.942, 3.363, 11.821], [5.747, 2.633, 9.655], [6.209, 8.761, 11.484], [6.688, 1.162, 6.3], [10.194, 8.212, 16.11], [2.917, 7.122, 7.397], [4.808, 6.965, 14.0], [1.364, 1.291, 22.184], [8.812, 5.577, 22.415], [2.036, 6.914, 19.825], [6.748, 0.342, 26.862], [8.084, 4.134, 21.459], [1.18, 3.99, 22.4], [8.678, 6.119, 25.221], [10.216, 8.781, 19.909], [10.357, 1.58, 19.459], [9.942, 4.078, 24.48], [3.19, 1.334, 18.801], [0.256, 0.13, 20.796], [8.543, 8.474, 21.057], [6.948, 9.467, 20.404], [2.28, 8.135, 21.47], [5.164, 6.812, 22.274], [0.06, 2.52, 23.396], [5.276, 5.919, 25.731], [6.626, 8.305, 22.711], [5.581, 2.465, 24.001], [2.768, 3.171, 16.416], [3.589, 9.51, 25.689], [3.132, 1.25, 20.999], [10.335, 6.037, 23.724], [7.615, 7.697, 24.515], [4.506, 8.399, 21.068], [8.381, 10.474, 17.104], [2.235, 9.994, 20.302], [6.66, 4.92, 26.705], [9.22, 2.618, 21.968], [0.38, 7.62, 24.985], [5.508, 9.961, 25.671], [1.608, 5.09, 20.746], [2.97, 3.299, 20.498], [7.422, 2.785, 24.772], [6.166, 5.546, 21.052], [3.675, 5.322, 21.945], [6.104, 6.207, 23.942], [2.0, 2.582, 24.606], [4.16, 6.492, 17.55], [2.752, 0.654, 24.434], [6.074, 7.989, 25.841], [10.212, 5.378, 20.061], [5.616, 9.94, 21.972], [3.46, 7.693, 23.246], [6.394, 0.374, 24.054], [4.634, 4.206, 24.708], [9.135, 7.864, 23.02], [3.522, 6.65, 26.233], [2.81, 4.16, 23.713], [2.836, 5.884, 15.258], [0.0, 6.827, 18.664], [8.557, 9.376, 25.132], [9.901, 0.91, 24.576], [4.006, 2.647, 22.638], [8.913, 2.506, 26.811], [6.436, 8.119, 16.385], [1.849, 5.745, 24.199], [4.469, 1.396, 25.258], [9.923, 3.631, 18.625], [8.08, 3.771, 19.484], [8.19, 1.034, 25.692], [8.282, 9.031, 14.464], [10.196, 9.409, 23.932], [8.315, 4.161, 25.906], [0.916, 9.226, 22.317], [9.08, 10.198, 21.876], [5.127, 0.952, 20.732], [2.472, 7.777, 24.989], [1.467, 9.709, 24.737], [4.908, 3.901, 21.059], [4.257, 2.435, 15.316], [3.752, 0.013, 22.76], [6.603, 5.271, 17.29], [1.45, 6.662, 17.271], [8.362, 8.593, 16.856], [3.431, 7.138, 11.165], [0.177, 2.134, 14.614], [0.405, 4.669, 15.29], [7.538, 6.225, 14.685], [1.018, 10.092, 14.415], [1.449, 4.105, 18.749], [9.139, 1.875, 12.347], [1.772, 7.916, 13.281], [4.533, 9.103, 18.287], [0.802, 0.685, 16.973], [10.264, 8.478, 14.119], [3.213, 9.499, 14.416], [3.484, 5.038, 12.875], [7.204, 1.37, 18.952], [5.114, 3.714, 19.076], [7.767, 1.508, 14.857], [0.501, 1.1, 13.07], [3.256, 3.215, 18.367], [1.017, 6.625, 22.053], [3.271, 0.651, 15.432], [8.486, 7.572, 18.613], [5.751, 2.044, 16.492], [9.396, 2.714, 17.001], [6.446, 3.11, 22.147], [5.0, 4.44, 15.049], [6.401, 8.117, 14.386]]}, "structure_after_r2SCAN": {"cell_angstrom": [10.5, 10.5, 32.0], "elements": "Si O O Si Si Si Si O O Si Si O Si O O O O O O Si O O Si O O O O Si O Si O Si O O O O O O Si O O O Si O Si O Si Si O Si O Si Si O O Si O O O O O O O Si O Si O O O O O O O O O O Hf O O O O O O Hf Hf O Hf Hf Hf Hf O Hf O O Hf Hf Hf O O O O O O Hf Hf O O O O O O O Hf O O Hf O O O O O Hf O Hf O O O O O O O Hf O Hf O Hf Hf O O O Hf O Hf Hf O Ra O Zr O O Ra O O O O O Ra Ra Zr Zr O Ra O Ra Zr Zr O O O O O O O Zr", "tags": "111001111100101010001101100110101000101010111000011100101001101101110101111211211211111112111211211121221121112122111221211122121221121121112211111111111111111111111111111111", "positions_angstrom": [[2.935, 7.238, 16.515], [4.435, 5.042, 10.304], [5.175, 10.023, 14.079], [3.596, 3.694, 6.529], [5.059, 10.08, 8.349], [8.336, 6.21, 13.285], [4.207, 5.873, 14.224], [9.789, 6.934, 13.38], [3.099, 8.803, 15.994], [2.321, 8.325, 11.816], [6.963, 6.134, 8.116], [6.933, 4.547, 8.407], [10.14, 9.37, 10.823], [4.485, 0.013, 5.138], [7.518, 6.703, 11.965], [4.47, 0.942, 7.653], [10.073, 9.988, 12.31], [0.477, 1.61, 7.796], [4.698, 9.013, 7.201], [1.615, 8.083, 6.988], [9.566, 5.918, 17.424], [10.25, 5.791, 9.274], [4.222, 6.594, 6.482], [3.5, 9.466, 12.078], [7.925, 3.728, 10.657], [10.227, 4.294, 7.138], [6.672, 10.283, 8.515], [4.886, 9.775, 11.249], [2.539, 1.281, 12.603], [5.058, 1.201, 6.136], [8.58, 4.576, 13.089], [3.952, 9.093, 5.737], [10.124, 10.509, 9.657], [4.401, 7.62, 5.201], [2.312, 8.982, 5.779], [0.42, 6.954, 6.915], [4.654, 2.655, 13.29], [8.428, 6.353, 7.414], [4.375, 3.549, 9.644], [5.656, 6.439, 7.224], [1.103, 8.6, 10.757], [4.059, 3.789, 8.076], [3.954, 1.911, 12.067], [3.465, 2.721, 10.711], [7.206, 3.257, 9.311], [4.502, 2.638, 5.685], [7.608, 0.792, 7.616], [0.862, 3.185, 7.613], [8.03, 2.126, 8.488], [7.364, 7.8, 10.799], [1.835, 5.431, 10.949], [0.685, 4.752, 10.115], [9.959, 5.845, 7.654], [2.048, 3.235, 6.513], [8.818, 8.465, 10.549], [10.395, 0.1, 8.05], [6.867, 7.093, 9.433], [1.39, 3.783, 9.04], [3.802, 5.15, 5.88], [4.397, 9.618, 9.709], [5.085, 0.826, 11.563], [8.996, 0.065, 7.187], [10.413, 3.91, 11.247], [3.368, 5.687, 11.337], [0.916, 9.347, 7.789], [8.962, 3.541, 11.864], [5.754, 2.706, 9.688], [6.245, 8.869, 11.415], [6.688, 1.162, 6.3], [10.15, 8.638, 16.233], [2.917, 7.122, 7.397], [4.931, 7.241, 13.828], [1.304, 2.016, 22.137], [8.781, 6.361, 22.283], [2.013, 7.606, 19.722], [6.698, 1.11, 26.811], [8.051, 4.889, 21.35], [1.15, 4.736, 22.346], [8.628, 6.886, 25.171], [10.121, 9.497, 19.902], [10.318, 2.231, 19.408], [9.892, 4.846, 24.429], [3.078, 2.046, 18.791], [0.187, 0.802, 20.764], [8.491, 9.162, 21.054], [6.911, 10.169, 20.348], [2.221, 8.836, 21.405], [5.122, 7.537, 22.211], [0.024, 3.282, 23.347], [5.226, 6.686, 25.68], [6.587, 9.051, 22.661], [5.53, 3.235, 23.945], [2.773, 3.622, 16.343], [3.538, 10.277, 25.639], [3.066, 1.977, 20.939], [10.279, 6.797, 23.668], [7.565, 8.464, 24.464], [4.456, 9.116, 21.017], [8.418, 11.037, 17.081], [2.172, 10.685, 20.268], [6.61, 5.687, 26.654], [9.194, 3.406, 21.918], [0.33, 8.387, 24.935], [5.458, 10.728, 25.62], [1.55, 5.807, 20.658], [2.933, 4.051, 20.434], [7.372, 3.552, 24.721], [6.12, 6.275, 20.974], [3.654, 6.058, 21.902], [6.049, 6.967, 23.888], [1.95, 3.349, 24.555], [4.124, 6.874, 17.512], [2.702, 1.421, 24.383], [6.024, 8.757, 25.791], [10.168, 5.995, 19.951], [5.558, 10.67, 21.899], [3.415, 8.432, 23.198], [6.344, 1.142, 24.003], [4.584, 4.973, 24.657], [9.098, 8.594, 23.017], [3.472, 7.418, 26.182], [2.764, 4.93, 23.656], [2.927, 6.294, 15.158], [-0.07, 7.36, 18.43], [8.507, 10.143, 25.082], [9.851, 1.678, 24.526], [3.959, 3.398, 22.585], [8.863, 3.273, 26.76], [6.372, 8.607, 16.39], [1.799, 6.512, 24.148], [4.418, 2.164, 25.207], [9.889, 4.163, 18.589], [8.047, 4.398, 19.397], [8.14, 1.802, 25.641], [8.281, 9.382, 14.501], [10.15, 10.172, 23.896], [8.264, 4.929, 25.856], [0.889, 9.92, 22.297], [9.045, 10.892, 21.892], [5.067, 1.691, 20.693], [2.422, 8.545, 24.938], [1.417, 10.476, 24.687], [4.876, 4.617, 20.993], [4.284, 2.821, 15.3], [3.705, 0.754, 22.719], [6.659, 5.812, 17.3], [1.46, 7.081, 17.104], [8.299, 9.176, 16.842], [3.39, 7.281, 11.187], [0.335, 2.561, 14.456], [0.503, 5.069, 15.304], [7.516, 6.58, 14.6], [0.922, 10.453, 14.456], [1.385, 4.728, 18.65], [9.103, 2.054, 12.408], [1.753, 8.264, 13.319], [4.379, 9.595, 18.324], [0.864, 1.244, 16.941], [10.237, 8.791, 14.205], [3.176, 9.96, 14.347], [3.559, 5.222, 12.861], [7.053, 2.009, 18.855], [5.095, 4.323, 19.028], [7.902, 2.101, 14.959], [0.537, 1.374, 13.041], [3.219, 3.912, 18.289], [0.964, 7.332, 21.956], [3.279, 1.039, 15.459], [8.463, 8.139, 18.566], [5.732, 2.454, 16.49], [9.456, 3.298, 16.902], [6.421, 3.889, 22.111], [5.057, 4.778, 15.017], [6.373, 8.5, 14.419]]}, "run_times": ["melt and quench of 2 cells with the learned potential PET-MAD, 64 runs (174 atoms): 2,303 to 6,166 s each on 4 vCPUs (AMD EPYC, Intel Xeon).", "r²SCAN relaxation, 127 runs (174 atoms): 258 to 2,136 s each on 16 vCPUs (AMD EPYC, Intel Xeon).", "HSE06 single point, 4 runs (174 atoms): 678 to 1,135 s each on 16 vCPUs (AMD EPYC)."]}